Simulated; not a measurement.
{"formula": "Ca2Pd3PtAl4", "space_group": "P-4m2", "property": "orbital make-up of the electronic states", "method": {"name": "r²SCAN, with Löwdin's projections of the states", "program": "our DFT code", "known_error": "In our tests on 61 crystals, our DFT code and VASP agreed within 0.05 eV on a centre and 1 point on a share nine times in ten, but another choice of orbitals often changes a share by 10 to 60% of itself, and typically moves a centre by 0.1 eV, or by 0.3 for an early metal's d and 0.7 for a metal's p."}, "notes": ["Our DFT code projects the states on free atoms' orbitals, made orthogonal by Löwdin's method, and our own script averages over energy, so counts and shares are approximate.", "A shell's centre is the mean energy of the middle 80% of its filled states, over all its element's atoms, and its marks are the means around their 10% and 90% points. Its count includes its share of the bonds, so a formally empty shell has one too.", "Energies are from the Fermi level, and states are counted down to −12 eV, or −17 for Al 3p. A shell may have gaps between its marks, so its centre is a mean and needn't be a level. Weight in a distant band can pull a mark far out, and the centre too.", "Densities of states are of both spins, and are converged to about 5%, except beside narrow peaks and in dips. Those at the Fermi level are averaged over about 0.1 eV, so beside a steep edge they take in its tail.", "The rest of the states lies in shells that aren't named, such as most elements' outer s, or in no orbital, as between the atoms. Most metals' empty p shells aren't projected on, so their neighbours' counts and shares take in part of that weight.", "The empty d shell of Ca is projected on for the shares, and not for the counts.", "The d shell of Ca is wide enough to take in part of the neighbours' states, so its weight at the Fermi level can be too high.", "These states are calculated without spin–orbit coupling, which would split Pt 5d."], "structure": {"cell": {"a": 4.334, "c": 10.031}, "sites": [["Ca", "2g", 0, 0.5, 0.2438], ["Pd", "1a", 0, 0, 0], ["Pd", "2g", 0, 0.5, 0.6311], ["Pt", "1b", 0.5, 0.5, 0], ["Al", "1c", 0.5, 0.5, 0.5], ["Al", "1d", 0, 0, 0.5], ["Al", "2g", 0, 0.5, 0.8778]], "relaxed_in": "r²SCAN", "starting_structure": "a calculated one from the Alexandria database"}, "values": {"filled_shells": {"Pd 4d": {"electrons_per_atom": 9.4, "centre_eV": -3.82, "lower_mark_eV": -5.1, "upper_mark_eV": -2.7}, "Pt 5d": {"electrons_per_atom": 9.2, "centre_eV": -3.91, "lower_mark_eV": -5.4, "upper_mark_eV": -2.5}, "Al 3p": {"electrons_per_atom": 2.3, "centre_eV": -3.06, "lower_mark_eV": -6.1, "upper_mark_eV": -0.4}}, "states_at_the_fermi_level_per_eV_per_atom": 0.47, "mean_states_per_eV_per_atom_in_ranges_from_the_fermi_level": {"−1.5 to 0 eV": 0.35, "−0.3 to 0 eV": 0.46, "0 to 0.3 eV": 0.5, "0 to 1.5 eV": 0.45}, "shares_at_the_fermi_level_percent": {"Al 3p": 45, "Ca 3d": 17, "Pd 4d": 14, "Pt 5d": 7, "the rest": 17}, "states_at_the_fermi_level_per_eV_per_atom_of_its_element": {"Ca 3d": 0.39, "Pd 4d": 0.22, "Pt 5d": 0.31, "Al 3p": 0.53}}, "ground_state": {"method": "r²SCAN", "program": "our DFT code", "energy_above_hull_meV_per_atom": 44, "magnetic_order": "none"}, "notes_on_the_results": {"notes": ["Within 1.5 eV of the Fermi level the density of states, per eV and atom and averaged over about 0.1 eV, is highest (0.53) at +0.30 eV. Within 1.5 eV of the Fermi level it is lowest (0.25) at −1.30 eV."]}, "run_times": {"this_property": ["Our DFT code, r²SCAN single point with density of states, 2 runs (10 atoms, 256 k-points, 1,575-point k-mesh for the density of states): 19 to 43 s each on 16 vCPUs.", "Of these, the runs added for the analysis of the shells (methods run: r²SCAN) used 11 vCPU-minutes.", "Of these, the runs added for the analysis of the Fermi level (methods run: r²SCAN) used 5.1 vCPU-minutes.", "A calculation may also rest on runs that weren't added for it."]}}